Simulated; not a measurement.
{"formula": "TlCoPuS3", "space_group": "P2_1/m", "property": "Bader charges", "method": {"name": "r²SCAN, with Bader's analysis of the density", "program": "our DFT code", "known_error": "In our tests on over 100 crystals, our DFT code's and VASP's mean charges of an element differed by 0.01 e in the median, and by about 0.3 e at most, in perchlorates, where our DFT code's match a calculation with all the electrons."}, "notes": ["Sites are numbered by element in the order of the structure's list, and are given only where an element's atoms differ by 0.05 e or more.", "A Bader charge is not an oxidation state: in a salt it's usually smaller, and in an alloy it also counts how the atoms share the space.", "Our own script averages the atoms' charges, and gives any maximum of the density on a bond between two like atoms of a non-metal or metalloid to those atoms.", "The values leave out spin–orbit coupling.", "The remaining notes are on the crystal's structure and ground state.", "A partly filled 5f shell has several states in r²SCAN, and a calculation can end in one that is up to 0.1 eV per atom above the lowest, with another gap and another ranking of the magnetic orders.", "r²SCAN puts the filled 5f levels of plutonium too high and the empty ones too low, so the real gap may be much wider than r²SCAN's.", "r²SCAN can choose the wrong magnetic order, or give one to a crystal that really has none."], "caution": "The crystal's structure or ground state is in some doubt; see the notes after the results.", "values": {"mean_charges_e": {"Tl": 0.66, "Co": 0.7, "Pu": 1.85, "S": -1.07}, "charges_of_unlike_sites_e": {"S1": -1.09, "S2": -1.15, "S3": -0.97}, "mean_basin_volumes_Å3": {"Tl": 30.7, "Co": 12.5, "Pu": 19.6, "S": 28.2}}, "structure": {"cell": {"a": 8.779, "b": 4.002, "c": 9.102, "beta": 107.24}, "sites": [["Tl", "2e", 0.1929, 0.25, 0.2136], ["Co", "2e", 0.0857, 0.25, 0.5815], ["Pu", "2e", 0.6753, 0.25, 0.159], ["S", "2e", 0.1176, 0.25, 0.8486], ["S", "2e", 0.5425, 0.25, 0.8432], ["S", "2e", 0.8163, 0.25, 0.4742]], "relaxed_in": "r²SCAN", "starting_structure": "a calculated one from the Alexandria database"}, "ground_state": {"method": "r²SCAN", "program": "our DFT code", "energy_above_hull_meV_per_atom": 55, "magnetic_order": "antiferromagnetic"}, "notes_on_the_results": {"notes": ["The basins leave out 4% of the cell, where the density is under 0.001 electrons per bohr³.", "The remaining notes are on the crystal's structure and ground state.", "The ground state's moments on plutonium are the spins alone, without the orbital moments that spin–orbit coupling brings. The real moments on plutonium, and their order, may be quite different, or they may vanish.", "In its magnetic order, a distortion strains the crystal by up to 0.4% and shifts atoms by up to 0.02 Å, which is averaged out in the structure that is given."]}, "run_times": {"this_property": ["Our DFT code, r²SCAN single point with Bader charges (24 atoms, 144 k-points, spin-polarised): 5.5 min on 16 vCPUs (Intel Xeon)."]}}